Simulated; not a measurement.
{"formula": "Cu2CdSiTeSe3", "space_group": "Cm", "property": "point defect", "of": {"defect": "Se on Te's site"}, "method": {"name": "HSE06 supercell at one k-point, with the atoms held where r²SCAN left them after a search in PBEsol, and corrected for its size", "program": "VASP 6.6.1, with our DFT code for the band gap and the permittivities, and pydefect 0.10.1 for the correction", "known_error": "This sort of defect wasn't checked systematically, but donors' levels deeper than 0.1 eV were 0.3 eV from measured ones on average, and anion vacancies' 0.5 eV."}, "notes": ["Charges from +2 to −2 were calculated, in a supercell of 48 atoms whose images lie 10.7 Å apart. There, at one mean-value k-point, away from Γ, VASP relaxed 17 defect structures with PBEsol, and then, with r²SCAN, the best at each charge that the defect held. A relaxation stops, often at its first step in the second functional, once it is predicted to gain under 4 meV more in the first or 8 meV in the second, and that gain is counted. One that runs out of steps may have up to 50 meV left. The size correction (after Kumagai and Oba) uses a static permittivity of 11.2 to 12.0 by axis.", "An electron that might trap itself beside it wasn't sought. Only the nearest neighbours are listed, so longer bonds may be left out.", "The remaining notes are on the crystal's structure and ground state.", "r²SCAN puts Cu's and Ag's filled d levels too high, so such a compound's gap is typically 0.6 to 1.1 eV too narrow, and can close."], "values": {"host_band_gap_eV": 1.37, "stable_charges": [0], "transition_levels": []}, "structure": {"cell": {"a": 8.287, "b": 8.237, "c": 6.878, "beta": 126.03}, "sites": [["Cu", "4b", 0, 0.2373, 0], ["Cd", "2a", 0.4943, 0, 0.4776], ["Si", "2a", 0.9767, 0, 0.4798], ["Te", "2a", 0.3524, 0, 0.7599], ["Se", "2a", 0.8913, 0, 0.7448], ["Se", "4b", 0.3576, 0.2779, 0.2237]], "relaxed_in": "r²SCAN", "starting_structure": "a calculated one from the Open Quantum Materials Database"}, "ground_state": {"method": "r²SCAN", "program": "our DFT code", "energy_above_hull_meV_per_atom": 21, "magnetic_order": "none"}, "notes_on_the_results": {"notes": ["VASP then ran HSE06 on one of the defect's structures and on the perfect cell, with the atoms held. Those are the states that were stable in r²SCAN or might become so, and the hybrid hasn't tested any other charge. The valence-band top is the perfect cell's highest level, moved by r²SCAN's step from its k-point to the true top, and the gap of 1.4 eV is HSE06's by our DFT code. These values leave out spin–orbit coupling, which narrows the ground state's gap by 0.06 eV.", "The defect is neutral at every Fermi level, with no level found in the gap. No positive state was found to be stable in the gap. No negative state was found to be stable in the gap.", "Counting from the valence-band top, the study from r²SCAN's energies, in the same gap, has no level in the gap.", "At a charge of 0, it has 1 Si at 2.32 Å, 2 Cu at 2.44 Å and 1 Cd at 2.68 Å, where Te had 1 Si at 2.52 Å, 2 Cu at 2.56 Å and 1 Cd at 2.80 Å."]}, "run_times": {"this_property": ["Our DFT code, r²SCAN single point (8 atoms, 60 k-points): 6 s on 4 vCPUs (AMD EPYC 9R45).", "Our DFT code, HSE06 single point with band energies (8 atoms, 75 k-points, bands at 3 k-points): 87 s on 16 vCPUs (Intel Xeon 6975P-C).", "Our DFT code, r²SCAN single point with band energies (8 atoms, 5×5×5 k-mesh, bands at 4 k-points): 13 s on 4 vCPUs (Intel Xeon 6975P-C).", "Our DFT code, r²SCAN DFPT Γ-point phonons, permittivity and Born charges with their ground state (8 atoms, 200 k-points, further k-points of its own for the field's response): 3.0 min on 16 vCPUs (AMD EPYC).", "pydefect, finite-size charge corrections, 14 runs: 2 to 3 s each on 4 vCPUs (AMD EPYC), summing to 33 s.", "Its runs, timed or not, include those on the perfect crystal, and the semilocal search for the defect's structures."]}}